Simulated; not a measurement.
{"formula": "Ba2MgAsP", "space_group": "Cmc2_1", "property": "Pockels effect", "method": {"name": "r²SCAN perturbation theory for χ⁽²⁾, the Raman tensors and the Born charges, and r²SCAN+rVV10 finite displacements for the vibrations at Γ, in a clamped cell at 0 K and at low optical frequency", "program": "The DFT code, with our own scripts for combining those by Veithen, Gonze and Ghosez's formula", "known_error": "In our tests on three crystals whose gaps in r²SCAN are under 1.5 eV, CdSe's r was 0.9 times the measured one, GaAs's 1.4 times, and CuCl's had the wrong sign."}, "notes": ["r is in Voigt's notation, with x, y and z along a, b and c. Symmetry gives the entries that aren't listed, and all change sign in the inverted crystal.", "Each largest value is over all polarisations of the light and directions of the field. The field's sense, which isn't given, is the one that makes r positive, and its parts' signs follow that.", "A field E changes the refractive index n by −n³rE/2.", "The remaining notes are on the crystal's structure and ground state.", "The gap in r²SCAN+rVV10 is typically 20 to 30% too narrow, by our tests."], "values": {"largest_r_pm_per_V": 3.75, "largest_n3r_pm_per_V": 84.9, "largest_n3r_over_the_permittivity_along_the_field_pm_per_V": 5.51, "of_the_largest_r": {"light_polarised": "along c", "field": "along c", "electrons_part_pm_per_V": 1.26, "ions_part_pm_per_V": 2.49, "clamped_permittivity_along_the_field": 15.4, "vibrations_that_give_most": [{"frequency_cm-1": 197, "part_pm_per_V": 1.24, "kinetic_energy": "63% on P and 28% on Mg"}, {"frequency_cm-1": 123, "part_pm_per_V": 0.9, "kinetic_energy": "67% on As and 27% on Ba"}]}, "r_pm_per_V": {"r33": -3.75, "r23": 2.44, "r42": 2.37, "r13": 1.44, "r51": 1.22}, "electrons_parts_pm_per_V": {"r33": -1.26, "r23": 0.76, "r42": 0.71, "r13": 0.71, "r51": 0.7}, "ions_parts_pm_per_V": {"r33": -2.49, "r23": 1.69, "r42": 1.67, "r13": 0.73, "r51": 0.53}, "refractive_indices_for_light_polarised": {"along a": 2.806, "along b": 2.729, "along c": 2.829}}, "structure": {"cell": {"a": 4.539, "b": 17.186, "c": 7.99}, "sites": [["Ba", "4a", 0, 0.0417, 0], ["Ba", "4a", 0, 0.2008, 0.3191], ["Mg", "4a", 0, 0.4087, 0.1383], ["As", "4a", 0, 0.1686, 0.7116], ["P", "4a", 0, 0.4466, 0.8044]], "relaxed_in": "r²SCAN+rVV10", "starting_structure": "a calculated one, made by putting other elements into a structure from the Materials Project or the Crystallography Open Database and relaxing it with the learned potential PET-OMat"}, "ground_state": {"method": "r²SCAN+rVV10", "program": "dft", "energy_above_hull_meV_per_atom": 9, "magnetic_order": "none"}, "notes_on_the_results": {"notes": ["The electrons' response keeps r²SCAN's own gap, which is about 1.3 eV on its k-mesh, though a mesh can miss the band edges. The cell is clamped, as above its acoustic resonances, so the part that a piezoelectric strain adds is left out.", "The product n³r is largest for about the same light and field as r.", "The ratio of n³r to the clamped permittivity along the field is largest for about the same light and field as r."]}, "run_times": {"this_property": ["r²SCAN DFPT Raman tensors and χ⁽²⁾ with their ground state (10 atoms, 75 k-points, 726-point k-mesh for the density and further k-points of its own for the field's response): 4.5 min on 16 vCPUs (AMD EPYC).", "r²SCAN+rVV10 finite-difference Γ-point phonons with their ground state (10 atoms, 48 k-points): 72 s on 16 vCPUs (Intel Xeon).", "r²SCAN DFPT permittivity and Born charges with their ground state (10 atoms, 48 k-points, 384-point k-mesh for the density and further k-points of its own for the field's response): 4.9 min on 4 vCPUs (Intel Xeon 6975P-C).", "Together these used 1.9 vCPU-hours."]}}